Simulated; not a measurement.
{"formula": "Sm2Fe3Si5", "space_group": "P4/mnc", "property": "orbital make-up of the electronic states", "method": {"name": "r²SCAN, with Löwdin's projections of the states", "program": "our DFT code", "known_error": "In our tests on 61 crystals, our DFT code and VASP agreed within 0.05 eV on a centre and 1 point on a share nine times in ten, but another choice of orbitals often changes a share by 10 to 60% of itself, and typically moves a centre by 0.1 eV, or by 0.3 for an early metal's d and 0.7 for a metal's p."}, "notes": ["Our DFT code projects the states on free atoms' orbitals, made orthogonal by Löwdin's method, and our own script averages over energy, so counts and shares are approximate.", "A shell's centre is the mean energy of the middle 80% of its filled states, over all its element's atoms, and its marks are the means around their 10% and 90% points. Its count includes its share of the bonds, so a formally empty shell has one too.", "Energies are from the Fermi level, and states are counted down to −12 eV, or −17 for Sm 5d and Si 3p. A shell may have gaps between its marks, so its centre is a mean and needn't be a level. Weight in a distant band can pull a mark far out, and the centre too.", "Densities of states are of both spins, and are converged to about 5%, except beside narrow peaks and in dips. Those at the Fermi level are averaged over about 0.1 eV, so beside a steep edge they take in its tail.", "The rest of the states lies in shells that aren't named, such as most elements' outer s, or in no orbital, as between the atoms. Most metals' empty p shells aren't projected on, so their neighbours' counts and shares take in part of that weight.", "The d shell of Sm is wide enough to take in part of the neighbours' states, so its weight in the filled states and at the Fermi level can be too high.", "The remaining notes are on the crystal's structure and ground state.", "Sm is calculated as trivalent, with its 4f electrons held in the core, so their moment and levels are left out. Its PAW file is pslibrary's, regenerated with an added f projector that was set by agreement with VASP.", "r²SCAN puts the magnetic metals Cr, Fe and Co too low in energy beside many of their compounds, so one that has been made can seem unstable, most of all where that element is among its competing phases.", "r²SCAN can give a metal moments that are too large, or that the real one lacks, and can choose the wrong order."], "caution": "The crystal's structure or ground state is in some doubt; see the notes after the results.", "structure": {"cell": {"a": 10.403, "c": 5.614}, "sites": [["Sm", "8h", 0.0683, 0.2364, 0], ["Fe", "4d", 0, 0.5, 0.25], ["Fe", "8h", 0.3527, 0.624, 0], ["Si", "4e", 0, 0, 0.2845], ["Si", "8g", 0.1776, 0.6776, 0.25], ["Si", "8h", 0.1784, 0.4823, 0]], "relaxed_in": "r²SCAN", "starting_structure": "a calculated one from the Materials Project"}, "values": {"filled_shells": {"Sm 5d": {"electrons_per_atom": 2.5, "centre_eV": -2.97, "lower_mark_eV": -7.8, "upper_mark_eV": -0.7}, "Fe 3d": {"electrons_per_atom": 7.1, "centre_eV": -1.89, "lower_mark_eV": -4.0, "upper_mark_eV": -0.6}, "Si 3p": {"electrons_per_atom": 2.8, "centre_eV": -3.82, "lower_mark_eV": -8.0, "upper_mark_eV": -1.3}}, "states_at_the_fermi_level_per_eV_per_atom": 0.22, "mean_states_per_eV_per_atom_in_ranges_from_the_fermi_level": {"−1.5 to 0 eV": 0.83, "−0.3 to 0 eV": 0.36, "0 to 0.3 eV": 0.32, "0 to 1.5 eV": 0.47}, "shares_at_the_fermi_level_percent": {"Fe 3d": 59, "Si 3p": 19, "Sm 5d": 16, "the rest": 6}, "states_at_the_fermi_level_per_eV_per_atom_of_its_element": {"Sm 5d": 0.18, "Fe 3d": 0.43, "Si 3p": 0.082}}, "ground_state": {"method": "r²SCAN", "program": "our DFT code", "energy_above_hull_meV_per_atom": 22, "magnetic_order_without_4f_moments": "antiferromagnetic", "kind_of_order_is_decided_in_this_method": false}, "notes_on_the_results": {"notes": ["Within 1.5 eV of the Fermi level the density of states, per eV and atom and averaged over about 0.1 eV, is highest (1.15) at the lower end of that range. Within 1.5 eV of the Fermi level it is lowest (0.21) at +0.05 eV.", "The remaining notes are on the crystal's structure and ground state.", "The magnetic order is undecided, since the lowest states are too close to rank with confidence.", "In its magnetic order, a distortion shifts atoms by up to 0.02 Å, which is averaged out in the structure that is given."]}, "run_times": {"this_property": ["Our DFT code, r²SCAN single point with density of states (40 atoms, 112 k-points, 588-point k-mesh for the density of states, spin-polarised): 27 min on 16 vCPUs (AMD EPYC)."]}}